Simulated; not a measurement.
{"formula": "MnGeP2", "space_group": "I-42d", "property": "relaxed structure and ground state", "method": {"name": "revPBE+D3", "program": "dft", "in_general": "The crystal is relaxed with density functional theory in a plane-wave PAW code, using revPBE+D3, with spin. That is revPBE, a GGA functional, with the D3(BJ) correction for dispersion forces. DFT starts from a learned potential's guess (PET-MAD or PET-OMat) where that lies near the starting structure, and from the starting structure too where the guess goes far. A few collinear magnetic orders are tried wherever a moment survives, and the relaxation keeps the starting symmetry unless such an order lowers it. All this is at 0 K, for perfectly ordered crystals, without zero-point energy, spin–orbit coupling or a Hubbard U."}, "caution": "Some of these results are doubtful; see the notes after them.", "values": {"volume_Å3_per_atom": 19.0, "density_g_per_cm3": 4.14, "formation_energy_eV_per_atom": -0.172, "band_gap_eV": 0.33, "least_direct_gap_eV": 0.41, "magnetic_order": "antiferromagnetic", "net_spin_moment_μB_per_formula_unit": 0.0, "largest_atomic_spin_moment_μB": 3.23}, "structure": {"cell": {"a": 5.445, "c": 10.257}, "sites": [["Mn", "4a", 0, 0, 0], ["Ge", "4b", 0, 0, 0.5], ["P", "8d", 0.2495, 0.25, 0.125]], "relaxed_in": "revPBE+D3", "starting_structure": "a calculated one from the Alexandria database", "before_relaxation": {"space_group": "I-42d", "cell": {"a": 5.5, "c": 10.689}, "sites": [["Mn", "4a", 0, 0, 0], ["Ge", "4b", 0, 0, 0.5], ["P", "8d", 0.2387, 0.25, 0.125]]}}, "notes_on_the_results": {"notes": ["Relaxed MnGeP₂: space group I-42d, 8 atoms in the primitive cell, 19.00 Å³ per atom, 4.14 g/cm³", "Neighbours: Mn has 4 P at 2.31 Å [MnP₄ tetrahedron]. Ge has 4 P at 2.31 Å [GeP₄ tetrahedron]. P has 2 Mn at 2.31 Å and 2 Ge at 2.31 Å. The shortest Mn–Mn distance is 3.74 Å, Mn–Ge 3.74 Å and Ge–Ge 3.74 Å.", "Formation energy: −0.172 eV per atom, from antiferromagnetic γ-Mn (space group I4/mmm, not its usual form), Ge (space group Fd-3m) and black P (space group Cmce; measured enthalpies usually start from red P or else from white P, which lies higher).", "D3's coefficients for Mn aren't steady in this crystal. As its lengths go from 85% to 102%, their change moves D3's energy by 195 meV per atom, by the program s-dftd3. In our tests of HSE06+D3, crystals in which it moved by over 8 meV per atom typically came out 2% larger in volume than in r²SCAN+rVV10, and others 3% smaller. So this cell and its energy may be false.", "Magnetism: antiferromagnetic, with no net moment. Spins are opposed in all of the Mn–Mn pairs at 3.74 Å. The spins form alternating (001) layers, 2.6 Å apart. The moments within atomic spheres, whose radii are about 0.4 of each atom's shortest bond and so grow with it, are Mn ±3.23 μB.", "This is the lowest state found from 19 collinear starts. On one structure close to the final one, rougher runs with fewer k-points give the states these energies in meV per Mn, by the share of Mn–Mn pairs that are opposed: this order (all at 3.74 Å and none at 5.44 Å), −309; 3/4 at 3.74 Å and half at 5.44 Å, −232; half at 3.74 Å and none at 5.44 Å, −130; half at 3.74 Å and all at 5.44 Å, −124; parallel, 0. With each relaxed and with the full k-points, this state lies 255 meV per Mn below parallel spins. The list leaves out further states, from −61 up. In the list, the states at −232, −130, −124 and 0 are metals.", "Band gap (revPBE+D3): 0.33 eV, indirect, from a point near k = (0.14, 0, 1) to the zone-boundary point k = (0, 0, 1). At their nearest, the two edges' k-points lie 0.16 Å⁻¹ apart. The least direct gap is 0.41 eV, at the zone-boundary point k = (0, 0, 1). Here k is in the reciprocal axes of the conventional cell."], "on_the_method": {"caveats": ["D3's coefficients for Mn aren't steady in this crystal. As its lengths go from 85% to 102%, their change moves D3's energy by 195 meV per atom, by the program s-dftd3. In our tests of HSE06+D3, crystals in which it moved by over 8 meV per atom typically came out 2% larger in volume than in r²SCAN+rVV10, and others 3% smaller. So this cell and its energy may be false.", "D3's coefficients change steeply with this crystal's size, which may have given it a false cell, energy, modulus or magnetic order."]}}, "run_times": {"this_calculation": ["The learned potential PET-OMat, first guess at the structure, which DFT may not use (8 atoms): 13 s on 4 vCPUs (AMD EPYC).", "revPBE+D3 single point, 18 runs: from 5 s (8 atoms, 75 k-points, spin-polarised) to 29 s (16 atoms, 128 k-points, spin-polarised, light settings) on 4 vCPUs, summing to 3.6 min.", "revPBE+D3 single point, 8 runs (16 atoms, 128 k-points, spin-polarised, light settings): 8 to 30 s each on 16 vCPUs, summing to 1.9 min.", "revPBE+D3 relaxation, 2 runs (8 atoms, 245 k-points, spin-polarised): 17 s (7 steps) and 21 s (6 steps) on 4 vCPUs (AMD EPYC).", "revPBE+D3 relaxation (8 atoms, 245 k-points, spin-polarised, 6 steps): 13 s on 16 vCPUs (Intel Xeon).", "revPBE+D3 single point with band energies (8 atoms, 245 k-points, bands at 128 k-points, spin-polarised): 11 s on 16 vCPUs (AMD EPYC).", "revPBE+D3 single point with band energies, 2 runs (8 atoms, 245 k-points, spin-polarised): 11 s (bands at 15 k-points) and 23 s (bands at 27 k-points) on 4 vCPUs.", "s-dftd3, D3 dispersion energies at several volumes (8 atoms): 2 s on 4 vCPUs (AMD EPYC).", "Together these used 58 vCPU-minutes."]}}